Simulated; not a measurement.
{"formula": "GaNbF6", "space_group": "P312", "property": "large polarons", "method": {"name": "r²SCAN, by Fröhlich's model and Feynman's solution of it, from the band masses, the Born charges and the vibrations at Γ", "program": "dft", "known_error": "In our tests on six simple semiconductors and halides, the electrons' coupling lay within 20% of the value that follows from measurements in five (listed by Devreese, arXiv:cond-mat/0004497) and was half of it in CuCl (whose measured phonon we took from memory), and holes, edges of d or f bands and compounds of Pb, Bi or Po weren't tested."}, "notes": ["The remaining notes are on the crystal's structure and ground state.", "The gap of a halide in r²SCAN is typically 25 to 35% too narrow, by our tests."], "caution": "Some of these results are doubtful; see the notes after them.", "values": {"electron_frohlich_coupling": null, "electron_polaron_binding_meV": null, "electron_polaron_mass_m_e": null, "hole_frohlich_coupling": null, "hole_polaron_binding_meV": null, "hole_polaron_mass_m_e": null, "mean_longitudinal_polar_phonon_meV": null}, "structure": {"cell": {"a": 5.3, "c": 5.81}, "sites": [["Ga", "1a", 0, 0, 0], ["Nb", "1d", "1/3", "2/3", 0.5], ["F", "6l", 0.0415, 0.3747, 0.3079]], "relaxed_in": "r²SCAN", "starting_structure": "a calculated one from the Alexandria database"}, "ground_state": {"method": "r²SCAN", "program": "dft", "energy_above_hull_meV_per_atom": 75, "magnetic_order": "none"}, "notes_on_the_results": {"notes": ["A vibration at Γ is imaginary, at 55i cm⁻¹, so the crystal would distort. That vibration's kinetic energy is 55% F and 44% Ga. The model can't be solved with that vibration. ε∞, which doesn't depend on the vibrations, is 2.54."]}, "run_times": {"this_property": ["r²SCAN DFPT Γ-point phonons, permittivity and Born charges with their ground state (8 atoms, 81 k-points, further k-points of its own for the field's response): 17 s on 16 vCPUs (Intel Xeon).", "r²SCAN single point with band energies, 8 runs (8 atoms, 81 k-points): from 7 s (bands at 12 k-points) to 18 s (bands at 98 k-points) on 4 vCPUs (Intel Xeon), summing to 83 s.", "Together these used 10 vCPU-minutes."]}}